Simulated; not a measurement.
{"formula": "Ni2MnIn", "space_group": "Fm-3m", "property": "surface energy and work function", "of": {"face": "(1 1 1)", "terminations": ["Mn, with Ni at 0.87 Å beneath it as cut", "Ni, with In at 0.87 Å beneath it as cut"]}, "method": {"name": "r²SCAN on a slab", "program": "dft", "known_error": "In our r²SCAN tests on four faces of Fe and Ni, work functions were 0.25 to 1.0 eV too low, and Fe's mean surface energy matched measurement; other magnets' are untested."}, "notes": ["The slab was started in the crystal's magnetic order, and no other was tried at the face.", "The surface stress is rough: in our test on one face of a metal, it went from 0.8 to 1.9 N/m with the mesh and the thickness.", "The moments are sizes, for each element's outermost atoms, however deep those lie. Each is within a sphere whose radius is about 0.4 of its atom's shortest bond, so a change in that bond at the face changes the value by that alone.", "The cut breaks 25.4 Ni–Mn (2.61 Å), 19.1 Mn–In (3.01 Å), 19.1 Ni–Ni (3.01 Å) and 12.7 Ni–In (2.61 Å) bonds per nm², for the two new faces together.", "The slab's two sides differ, so its energy and stress are their means, and any pair of numbers is in the order of the terminations.", "The slab is bare and stoichiometric. A learned potential (PET-OMat) chose its cut and starting positions, from which r²SCAN relaxed it, with its middle held. A reconstruction may have been missed, and no other thickness was tried.", "The remaining notes are on the crystal's structure and ground state.", "r²SCAN can give a metal moments that are too large, or that the real one lacks, and can choose the wrong order."], "caution": "The crystal's structure or ground state is in some doubt; see the notes after the results.", "structure": {"cell": {"a": 6.027}, "sites": [["Ni", "8c", 0.25, 0.25, 0.25], ["Mn", "4a", 0, 0, 0], ["In", "4b", 0.5, 0.5, 0.5]], "relaxed_in": "r²SCAN", "starting_structure": "a measured one from the Crystallography Open Database", "slab": {"atoms": 12, "thickness_A": 10.4, "surface_cell": {"a": 4.26, "b": 4.26, "gamma": 120.0}}}, "values": {"mean_surface_energy_J_per_m2": 1.74, "work_function_eV": [3.79, 4.37], "mean_tensile_surface_stress_averaged_over_directions_N_per_m": 0.8, "outer_atoms_move_out_from_slab_middle_A": [{"Mn": -0.11}, {"Ni": -0.39}], "moment_within_spheres_of_topmost_atoms_μB": [{"Mn": 4.07, "Ni": 0.4}, {"Mn": 3.61, "Ni": 0.27}], "their_moment_within_spheres_in_the_crystal_μB": [{"Mn": 3.85, "Ni": 0.52}, {"Mn": 3.85, "Ni": 0.52}]}, "ground_state": {"method": "r²SCAN", "program": "dft", "energy_above_hull_meV_per_atom": 49, "magnetic_order": "ferromagnetic"}, "notes_on_the_results": {"notes": ["Another cut of this face gives 1.77 J/m², as the mean of its two sides.", "Another cut of this face gives 1.79 J/m².", "The remaining notes are on the crystal's structure and ground state.", "Another structure of this formula, one built by analogy with a form of Ni₂MnGa, in space group I4/mmm, lies 5 meV per atom below the crystal."]}, "run_times": {"this_property": ["The learned potential PET-OMat, first guess at the structure, which DFT may not use (4 atoms): 15 s on 4 vCPUs (AMD EPYC).", "The learned potential PET-OMat, screening and relaxations of candidate slabs, 3 runs (at most 96 atoms): from 32 s (1 face) to 65 s (8 faces) on 16 vCPUs, summing to 2.1 min.", "r²SCAN relaxation in a fixed cell, 6 runs (spin-polarised, cell with vacuum): from 17 s (12 atoms, 81 k-points, 4 steps) to 96 s (24 atoms, 45 k-points, 4 steps) on 16 vCPUs (AMD EPYC), summing to 5.1 min.", "r²SCAN single point, 8 runs (spin-polarised): from 19 s (12 atoms, 169 k-points, cell with vacuum) to 2.1 min (24 atoms, 104 k-points, cell with vacuum) on 16 vCPUs (AMD EPYC), summing to 8.1 min.", "r²SCAN single point, 3 runs (4 atoms, spin-polarised): from 66 s (3,211 k-points) to 2.5 min (3,627 k-points) on 4 vCPUs (AMD EPYC), summing to 4.9 min.", "Together these used 4.4 vCPU-hours.", "These runs were for 6 cuts of its faces together."]}}